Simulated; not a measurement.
{"formula": "Sr3Ni4Ir2As6", "space_group": "Immm", "property": "orbital make-up of the electronic states", "method": {"name": "r²SCAN, with Löwdin's projections of the states", "program": "our DFT code", "known_error": "In our tests on 61 crystals, our DFT code and VASP agreed within 0.05 eV on a centre and 1 point on a share nine times in ten, but another choice of orbitals often changes a share by 10 to 60% of itself, and typically moves a centre by 0.1 eV, or by 0.3 for an early metal's d and 0.7 for a metal's p."}, "notes": ["Our DFT code projects the states on free atoms' orbitals, made orthogonal by Löwdin's method, and our own script averages over energy, so counts and shares are approximate.", "A shell's centre is the mean energy of the middle 80% of its filled states, over all its element's atoms, and its marks are the means around their 10% and 90% points. Its count includes its share of the bonds, so a formally empty shell has one too.", "Energies are from the Fermi level, and states are counted down to −12 eV, or −17 for As 4s and As 4p. A shell may have gaps between its marks, so its centre is a mean and needn't be a level. Weight in a distant band can pull a mark far out, and the centre too.", "Densities of states are of both spins, and are converged to about 5%, except beside narrow peaks and in dips. Those at the Fermi level are averaged over about 0.1 eV, so beside a steep edge they take in its tail.", "The rest of the states lies in shells that aren't named, such as most elements' outer s, or in no orbital, as between the atoms. Most metals' empty p shells aren't projected on, so their neighbours' counts and shares take in part of that weight.", "The empty d shell of Sr is projected on for the shares, and not for the counts.", "The d shell of Sr is wide enough to take in part of the neighbours' states, so its weight at the Fermi level can be too high.", "These states are calculated without spin–orbit coupling, which would split Ir 5d."], "values": {"filled_shells": {"Ni 3d": {"electrons_per_atom": 8.9, "centre_eV": -2.25, "lower_mark_eV": -4.1, "upper_mark_eV": -0.9}, "Ir 5d": {"electrons_per_atom": 8.1, "centre_eV": -3.31, "lower_mark_eV": -5.7, "upper_mark_eV": -1.0}, "As 4s": {"electrons_per_atom": 1.7, "centre_eV": -11.92, "lower_mark_eV": -13.0, "upper_mark_eV": -6.7}, "As 4p": {"electrons_per_atom": 3.9, "centre_eV": -4.22, "lower_mark_eV": -6.2, "upper_mark_eV": -1.1}}, "states_at_the_fermi_level_per_eV_per_atom": 0.5, "mean_states_per_eV_per_atom_in_ranges_from_the_fermi_level": {"−1.5 to 0 eV": 0.62, "−0.3 to 0 eV": 0.5, "0 to 0.3 eV": 0.51, "0 to 1.5 eV": 0.48}, "shares_at_the_fermi_level_percent": {"Ni 3d": 29, "As 4p": 28, "Ir 5d": 18, "Sr 4d": 16, "As 4s": 2, "the rest": 8}, "states_at_the_fermi_level_per_eV_per_atom_of_its_element": {"Sr 4d": 0.39, "Ni 3d": 0.53, "Ir 5d": 0.67, "As 4s": 0.025, "As 4p": 0.34}}, "structure": {"cell": {"a": 4.119, "b": 11.144, "c": 12.488}, "sites": [["Sr", "2a", 0, 0, 0], ["Sr", "4i", 0, 0, 0.3292], ["Ni", "8l", 0, 0.2444, 0.1505], ["Ir", "4h", 0, 0.2546, 0.5], ["As", "4g", 0, 0.3618, 0], ["As", "8l", 0, 0.3477, 0.3198]], "relaxed_in": "r²SCAN", "starting_structure": "a calculated one, made by putting other elements into a structure from the Materials Project or the Crystallography Open Database and relaxing it with the learned potential PET-OMat"}, "ground_state": {"method": "r²SCAN", "program": "our DFT code", "energy_above_hull_meV_per_atom": 30, "magnetic_order": "none"}, "notes_on_the_results": {"notes": ["Within 1.5 eV of the Fermi level the density of states, per eV and atom and averaged over about 0.1 eV, is highest (1.04) at the lower end of that range. Within 1.5 eV of the Fermi level it is lowest (0.37) at the upper end of that range."]}, "run_times": {"this_property": ["Our DFT code, r²SCAN single point with density of states, 2 runs (15 atoms, 9×9×9 k-mesh, 17×17×17 k-mesh for the density of states): 2.9 to 3.5 min each on 16 vCPUs.", "Of these, the runs added for the analysis of the shells (methods run: r²SCAN) used 46 vCPU-minutes.", "Of these, the runs added for the analysis of the Fermi level (methods run: r²SCAN) used 57 vCPU-minutes.", "A calculation may also rest on runs that weren't added for it."]}}